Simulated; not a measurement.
{"formula": "CuZn(OH)3Cl", "space_group": "P2_1/m", "property": "relaxed structure and formation energy", "method": {"name": "r²SCAN+rVV10", "program": "dft", "known_error": "On layered crystals in our tests, it missed measured formation enthalpies by 0.08 eV per atom and volumes by 1.9% on average. Its competing phases and elements may have used any of our builds. Put on one zero, their energies agreed within 0.13 meV per atom in nine of ten, but about one magnetic run in fifty ended in another state."}, "notes": ["A learned potential took the relaxation's first steps, and DFT finished it. No distortion of lower symmetry was looked for, except any that an order of spins or orbitals brings, so the crystal may be unstable against one.", "The hull is built from a list of measured and predicted phases of these elements, in the same method. Most of those were relaxed by a learned potential and then loosely by DFT, which in a few left the potential's cell as it was.", "In our tests the cohesive energies of 22 transition metals missed by 0.4 eV per atom on average, and a compound carries its elements' errors in proportion.", "The formation energy leaves out zero-point energy, which matters with so much hydrogen.", "A label such as O1 counts that element's sites, in the structure's order.", "Our list of phases has no other structure of this formula, so none was compared.", "Its gap is called direct or indirect in the zone of the magnetic cell, which is twice as large as the crystal's primitive cell and folds its bands.", "Without a U, the gap in r²SCAN+rVV10 of a compound with moments on an open d shell can be several times too narrow.", "r²SCAN+rVV10 can choose the wrong magnetic order, or give one to a crystal that really has none."], "structure": {"cell": {"a": 5.465, "b": 6.329, "c": 5.662, "beta": 91.62}, "sites": [["Cu", "2a", 0, 0, 0], ["Zn", "2e", 0.4902, 0.25, 0.0259], ["O", "2e", 0.1372, 0.25, 0.8464], ["O", "4f", 0.3213, 0.5169, 0.1554], ["H", "2e", 0.0978, 0.25, 0.6783], ["H", "4f", 0.3095, 0.5477, 0.3228], ["Cl", "2e", 0.7996, 0.25, 0.3582]], "relaxed_in": "r²SCAN+rVV10", "before_relaxation": {"source": "a calculated one from the Materials Project", "space_group": "P2_1/m", "cell": {"a": 5.585, "b": 6.502, "c": 6.016, "beta": 91.62}, "sites": [["Cu", "2a", 0, 0, 0], ["Zn", "2e", 0.4925, 0.25, 0.0257], ["O", "2e", 0.136, 0.25, 0.8595], ["O", "4f", 0.3202, 0.5166, 0.1443], ["H", "2e", 0.1082, 0.25, 0.6983], ["H", "4f", 0.3106, 0.5368, 0.3049], ["Cl", "2e", 0.7911, 0.25, 0.3439]]}}, "values": {"formation_energy_eV_per_atom": -1.16, "energy_above_hull_meV_per_atom": 1, "cohesive_energy_eV_per_atom": 3.68, "band_gap_eV": 1.57, "gap_is_direct": false, "least_direct_gap_eV": 1.62, "density_g_per_cm3": 3.65, "volume_Å3_per_atom": 10.87, "magnetic_order": "antiferromagnetic", "kind_of_order_is_decided_in_this_method": true, "net_moment_μB_per_formula_unit": 0.0, "dimensions_of_bonding": 2, "is_polar": false, "nearest_neighbours_Å": {"O–H": 0.97, "Cu–O": 1.94, "Zn–O": 2.07, "H–Cl": 2.31}, "neighbours": {"Cu": "4 O (2 at 1.94 and 2 at 1.96 Å) and 2 Cl at 2.82 Å [CuO₄Cl₂ octahedron, uneven bonds, angles 84 to 96°]", "Zn": "5 O (2 at 2.07, 2 at 2.09 and 1 at 2.16 Å) and 1 Cl at 2.49 Å [ZnO₅Cl octahedron, angles 76 to 109°]", "O1": "1 H at 0.97 Å, 2 Cu at 1.96 Å and 1 Zn at 2.16 Å", "O2": "1 H at 0.97 Å, 1 Cu at 1.94 Å and 2 Zn at 2.07 and 2.09 Å", "H1 and H2": "1 O at 0.97 Å, facing 1 Cl at 2.31 to 2.40 Å (O–H···Cl 150 to 154°)", "Cl": "2 H at 2.31 Å (bonded to other atoms), 1 Zn at 2.49 Å and 2 Cu at 2.82 Å"}, "shortest_distances_of_other_pairs_Å": {"Cu–Zn": 3.11, "Cu–Cu": 3.16, "Zn–Zn": 3.18}, "lowest_mixture_of_other_formulas": [{"formula": "Cu3Zn(OH)6Cl2", "space_group": "R-3m", "share_of_atoms": 0.667, "formation_energy_eV_per_atom": -1.064, "structure_is_from": "the Materials Project"}, {"formula": "Zn2(OH)3Cl", "space_group": "Pnma", "share_of_atoms": 0.333, "formation_energy_eV_per_atom": -1.357, "structure_is_by_analogy": true}], "energy_above_that_mixture_meV_per_atom": 1}, "notes_on_the_results": {"notes": ["Through its 4 O and 2 Cl, Cu shares edges with 2 Cu and 4 Zn. Through its 5 O and 1 Cl, Zn shares edges with 4 Cu and 2 Zn.", "The strongest bonds, judged by their lengths, form layers, and the shortest contact between those is H–Cl at 2.31 Å. Between atoms other than H it is O–Cl at 3.21 Å.", "The formation energy is relative to fcc Cu, hcp Zn, O₂ molecules, H₂ molecules and Cl₂ molecules."]}, "run_times": {"relaxation_and_ground_state": ["r²SCAN+rVV10 single point, 4 runs (18 atoms, 48 k-points): from 8 s (light settings) to 15 s (spin-polarised, light settings) on 4 vCPUs (AMD EPYC), summing to 50 s.", "r²SCAN+rVV10 single point, 13 runs (spin-polarised, light settings): from 6 s to 11 s (both of those: 36 atoms, 24 k-points) on 16 vCPUs (AMD EPYC), summing to 1.7 min.", "r²SCAN+rVV10 relaxation, 4 runs (spin-polarised): from 14 s (18 atoms, 200 k-points, 2 steps) to 20 s (18 atoms, 48 k-points, 9 steps) on 16 vCPUs (AMD EPYC), summing to 70 s.", "r²SCAN+rVV10 single point with band energies, 2 runs (36 atoms, 96 k-points, spin-polarised): 26 s (bands at 10 k-points) and 41 s (bands at 46 k-points) on 16 vCPUs (AMD EPYC).", "Together these used 67 vCPU-minutes."]}}